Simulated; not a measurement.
{"formula": "CuTe3", "space_group": "R-3m", "property": "electric field gradients and quadrupole couplings", "method": {"name": "r²SCAN+rVV10", "program": "dft", "known_error": "In our tests on 74 crystals, 83 quadrupole couplings of various elements lay typically 10% from the measured ones, and within 25% four times in five, though small ones can be far off."}, "notes": ["The gradients are for atoms at rest. Vzz is the tensor's principal value of largest size. A coupling is the size of eQVzz/h, for the isotope's tabulated quadrupole moment Q (Stone, IAEA, INDC(NDS)-0833, 2021). A site's number counts its element's sites in the structure's order.", "Spin–orbit coupling is left out, which can move the gradients at and beside Te. In our tests it moved some heavy elements' by next to nothing, and Bi's in Bi₂Se₃ by over half."], "caution": "Some of these results are doubtful; see the notes after them.", "structure": {"cell": {"a": 4.014, "c": 21.535}, "sites": [["Cu", "3a", 0, 0, 0], ["Te", "3b", 0, 0, 0.5], ["Te", "6c", 0, 0, 0.2684]], "relaxed_in": "r²SCAN+rVV10", "starting_structure": "a calculated one from the Alexandria database"}, "values": {"sites": {"Cu": {"Vzz_1e21_V_per_m2": 0.27, "asymmetry": 0.0, "Vzz_axis": "along c", "isotope": "63Cu", "quadrupole_coupling_size_MHz": 1.45, "highest_NQR_line_MHz": 0.723}, "Te1": {"Vzz_1e21_V_per_m2": 16.6, "asymmetry": 0.0}, "Te2": {"Vzz_1e21_V_per_m2": 22.2, "asymmetry": 0.0}}}, "ground_state": {"method": "r²SCAN+rVV10", "program": "dft", "energy_above_hull_meV_per_atom": 87, "magnetic_order": "none"}, "notes_on_the_results": {"notes": ["By Löwdin's projections, Cu's d orbitals hold 9.70 electrons, and dxy + dx²−y² − (dxz + dyz)/2 − dz² is −0.02, with z along the axis of Vzz. These counts move charge from anions to cations, so they compare only between sites with like neighbours, and to about 0.03 electron. A positive imbalance makes Vzz more positive, but uneven p orbitals, which aren't counted, often outweigh it.", "At Te1 and Te2, a coarser mesh of k-points may change the gradient by up to a quarter, or by 0.04 × 10²¹ V/m² where it is small."]}, "run_times": {"this_property": ["r²SCAN+rVV10 single point with electric field gradients, 2 runs (4 atoms): 6 s (4,000 k-points) and 20 s (10,976 k-points) on 16 vCPUs (AMD EPYC).", "r²SCAN+rVV10 single point (4 atoms, 2,646 k-points): 33 s on 4 vCPUs (AMD EPYC).", "Together these used 9.1 vCPU-minutes."]}}